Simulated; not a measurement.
{"formula": "MgP4O11", "space_group": "Cmce", "property": "relaxed structure and formation energy", "method": {"name": "r²SCAN", "program": "dft", "known_error": "On oxides and halides in our tests, it missed measured formation enthalpies by 0.07 eV per atom and volumes by 1% on average. Its competing phases and elements may have used any of our builds. Put on one zero, their energies agreed within 0.13 meV per atom in nine of ten, but about one magnetic run in fifty ended in another state."}, "notes": ["A learned potential took the relaxation's first steps, and DFT finished it. No distortion of lower symmetry was looked for, except any that an order of spins or orbitals brings, so the crystal may be unstable against one.", "The hull is built from a list of measured and predicted phases of these elements, in the same method. Most of those were relaxed by a learned potential and then loosely by DFT, which in a few left the potential's cell as it was.", "A label such as P1 counts that element's sites, in the structure's order.", "The formation energy is relative to hcp Mg, black P (measured enthalpies usually start from red P or else from white P, which lies higher) and O₂ molecules.", "The gap in r²SCAN is typically 20 to 30% too narrow, by our tests."], "values": {"formation_energy_eV_per_atom": -2.399, "energy_above_hull_meV_per_atom": 0, "cohesive_energy_eV_per_atom": 5.31, "band_gap_eV": 6.12, "gap_is_direct": true, "least_direct_gap_eV": 6.12, "density_g_per_cm3": 2.51, "volume_Å3_per_atom": 13.39, "magnetic_order": "none", "dimensions_of_bonding": 3, "is_polar": false, "nearest_neighbours_Å": {"P–O": 1.45, "Mg–O": 2.04}, "neighbours": {"Mg": "6 O at 2.04 to 2.10 Å [MgO₆ octahedron, angles 82 to 98°]", "P1, P2 and P3": "4 O at 1.45 to 1.64 Å", "O1, O4 and O7": "2 P at 1.55 to 1.64 Å (127 to 140° apart)", "O2, O3, O5 and O6": "1 P at 1.45 to 1.47 Å and 1 Mg at 2.04 to 2.10 Å"}, "lowest_mixture_of_other_formulas": [{"formula": "MgP2O6", "space_group": "C2/c", "share_of_atoms": 0.562, "formation_energy_eV_per_atom": -2.595}, {"formula": "P2O5", "space_group": "Pnma", "share_of_atoms": 0.438, "formation_energy_eV_per_atom": -2.118, "structure_is_from": "the Materials Project"}], "energy_above_that_mixture_meV_per_atom": -13}, "measured": ["Measured on MgP4O11 (P21/c): volume 12.92 Å³/atom (diffraction)."], "structure": {"cell": {"a": 12.464, "b": 11.141, "c": 12.341}, "sites": [["Mg", "8f", 0, 0.2355, 0.031], ["P", "8d", 0.1675, 0, 0], ["P", "8f", 0, 0.1047, 0.2865], ["P", "16g", 0.1756, 0.0674, 0.6589], ["O", "8e", 0.25, 0.3739, 0.25], ["O", "8f", 0, 0.1548, 0.3967], ["O", "8f", 0, 0.178, 0.1882], ["O", "16g", 0.0992, 0.0114, 0.2714], ["O", "16g", 0.1129, 0.1146, 0.9782], ["O", "16g", 0.1257, 0.1564, 0.589], ["O", "16g", 0.2482, 0.0261, 0.4012]], "relaxed_in": "r²SCAN", "before_relaxation": {"source": "a calculated one from the Open Quantum Materials Database", "space_group": "Cmce", "cell": {"a": 12.402, "b": 10.892, "c": 12.198}, "sites": [["Mg", "8f", 0, 0.2373, 0.0287], ["P", "8d", 0.1679, 0, 0], ["P", "8f", 0, 0.105, 0.2844], ["P", "16g", 0.1758, 0.0693, 0.6587], ["O", "8e", 0.25, 0.3663, 0.25], ["O", "8f", 0, 0.1524, 0.3974], ["O", "8f", 0, 0.1828, 0.1864], ["O", "16g", 0.0993, 0.0082, 0.2671], ["O", "16g", 0.112, 0.1163, 0.9729], ["O", "16g", 0.128, 0.1581, 0.5834], ["O", "16g", 0.2483, 0.0308, 0.3996]]}}, "notes_on_the_results": {"notes": ["Through its 6 O, Mg shares corners with 6 P. Through their 4 O, P1 and P2 each share corners with 2 Mg and 2 P (P–O–P 127 to 140°). Through its 4 O, P3 shares corners with 1 Mg and 3 P (P–O–P 127 to 140°).", "Another structure of this formula, a measured one (COD 8104399) in space group P2_1/c, lies 4 meV per atom below the crystal, which counts as a tie, and its volume is about 3% smaller.", "No moments survive from a start with parallel spins.", "The band gap is direct, at Γ."]}, "run_times": {"relaxation_and_ground_state": ["The learned potential PET-MAD, first guess at the structure, which DFT may not use (64 atoms): 32 s on 4 vCPUs (AMD EPYC).", "r²SCAN single point, 2 runs (64 atoms): 23 s (63 k-points) and 35 s (16 k-points, spin-polarised) on 16 vCPUs (Intel Xeon).", "r²SCAN relaxation (64 atoms, 16 k-points, 6 steps): 15 s on 16 vCPUs (AMD EPYC).", "r²SCAN single point with band energies, 2 runs (64 atoms, 16 k-points): 12 s (bands at 4 k-points) and 20 s (bands at 39 k-points) on 16 vCPUs (AMD EPYC).", "Together these used 30 vCPU-minutes."]}}